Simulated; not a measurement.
{"formula": "SrIn4", "space_group": "I4/mmm", "property": "phonon-limited electrical resistivity", "method": {"name": "An attempt at harmonic phonons and their coupling to the electrons by linear response in r²SCAN, without spin–orbit coupling", "program": "dft", "known_error": "In our tests, several metals that have been made had an imaginary phonon in PBEsol, and of the 48 that didn't, three had one in r²SCAN."}, "structure": {"cell": {"a": 4.905, "c": 12.128}, "sites": [["Sr", "2a", 0, 0, 0], ["In", "4d", 0, 0.5, 0.25], ["In", "4e", 0, 0, 0.3856]], "relaxed_in": "r²SCAN", "starting_structure": "a calculated one from the Materials Project"}, "values": {"resistivity_300K_microohm_cm": null}, "ground_state": {"method": "r²SCAN", "program": "dft", "energy_above_hull_meV_per_atom": 0, "magnetic_order": "none"}, "notes_on_the_results": {"notes": ["No value is given. In r²SCAN it has an imaginary harmonic phonon, of 2.9i meV at Γ. The crystal may distort, or be held by its atoms' own motion, or the functional may be wrong. A mode this small can also come from too few k-points. Over the two modes of that frequency, In has 100% of the atoms' mean square displacement. That displacement is 100% in the plane of a and b. Of the mean square motion between In and its nearest neighbours (In), 1% is along the bonds and the rest across them. The run stops at the first phonon past about 2.5i meV, so any that it hadn't reached may be more strongly imaginary."]}, "run_times": {"this_property": ["r²SCAN single point, 2 runs (5 atoms): 5 s (75 k-points) and 9 s (576 k-points) on 4 vCPUs (AMD EPYC).", "r²SCAN relaxation (5 atoms, 243 k-points, 2 steps): 7 s on 4 vCPUs (AMD EPYC).", "r²SCAN DFPT electron–phonon coupling with its ground state, Boltzmann resistivity and Eliashberg equations, stopped early after an imaginary phonon (5 atoms, 243 k-points, 9-point q-mesh): 92 s on 16 vCPUs (AMD EPYC).", "Together these used 26 vCPU-minutes."]}}